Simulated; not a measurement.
{"formula": "Fe5Ga2B2", "space_group": "Cmce", "property": "altermagnetism and spin splitting", "method": {"name": "r²SCAN", "program": "dft", "known_error": "Its classing of a given order agreed with a second analysis for all 137 antiferromagnets in our tests, so it is as sure as the calculated order and structure."}, "notes": ["The remaining notes are on the crystal's structure and ground state.", "r²SCAN puts the magnetic metals Cr, Fe and Co too low in energy beside many of their compounds, so one that has been made can seem unstable, most of all where that element is among its competing phases.", "r²SCAN can give a metal moments that are too large, or that the real one lacks, and can choose the wrong order."], "values": {"is_altermagnet": false, "largest_spin_moment_within_a_sphere_μB": 2.54, "best_other_order_less_best_altermagnet_meV_per_magnetic_atom": -85}, "structure": {"cell": {"a": 12.871, "b": 5.538, "c": 5.473}, "sites": [["Fe", "4a", 0, 0, 0], ["Fe", "16g", 0.1067, 0.173, 0.3228], ["Ga", "8d", 0.2272, 0, 0], ["B", "8f", 0, 0.1168, 0.6145]], "relaxed_in": "r²SCAN", "starting_structure": "a calculated one from the Alexandria database"}, "ground_state": {"method": "r²SCAN", "program": "dft", "energy_above_hull_meV_per_atom": 74, "magnetic_order": "antiferromagnetic"}, "notes_on_the_results": {"notes": ["In the calculated order, spins are parallel out to 2.88 Å, and opposed in all of the Fe2–Fe2 pairs at 3.77 Å and in none at 3.87 Å. An element's sites are numbered as they come in the structure. The real crystal's pattern can be another.", "It isn't an altermagnet, since a translation takes one spin's atoms to the other's, which makes the two spins' bands the same at every k-point. Of the orders that were searched, the best altermagnet lies 85 meV per Fe higher. That compares the best order of each sort on the structure and k-points of the search's rougher runs, and so leaves out what each gains by relaxing."]}}